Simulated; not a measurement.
{"formula": "Rb3PbSn2Cl9", "space_group": "P-3m1", "property": "spin–orbit splittings at the band edges", "method": {"name": "r²SCAN with spin–orbit coupling", "program": "dft", "known_error": "In our tests on 11 semiconductors with no atom heavier than tellurium, r²SCAN's split-off energies were typically 5% under the measured ones (in Carrier and Wei, arXiv:cond-mat/0403409), while its gaps are usually too narrow, and its spin splittings have had only one test against measurement (Sakano et al., arXiv:1205.3005)."}, "notes": ["The bands, and so the gap, were made self-consistent with spin–orbit coupling, with no atom moved.", "The crystal has an inversion, which with time reversal keeps every level twofold, so no band's spins are split.", "The remaining notes are on the crystal's structure and ground state.", "Without spin–orbit coupling, the gap in r²SCAN+rVV10 of a compound of Pb, Bi or Po can be far wider than the real one, as it is in PbTe and Bi₂Te₃.", "With spin–orbit coupling a gap in r²SCAN+rVV10 is usually too narrow, so it needn't be nearer the real one than the gap without."], "values": {"r²SCAN_gap_without_the_coupling_eV": 1.35, "r²SCAN_gap_with_the_coupling_eV": 0.65, "valence_top_at": "A", "conduction_bottom_at": "A", "valence_spin_splitting_meV": 0, "valence_spin_splitting_coefficient_α_eV_Å": 0, "conduction_split_off_energy_eV": 0.98, "conduction_spin_splitting_meV": 0, "conduction_spin_splitting_coefficient_α_eV_Å": 0}, "structure": {"cell": {"a": 7.767, "c": 9.809}, "sites": [["Rb", "1a", 0, 0, 0], ["Rb", "2d", "1/3", "2/3", 0.2811], ["Pb", "1b", 0, 0, 0.5], ["Sn", "2d", "1/3", "2/3", 0.831], ["Cl", "3e", 0.5, 0, 0], ["Cl", "6i", 0.1637, 0.8363, 0.6796]], "relaxed_in": "r²SCAN+rVV10", "starting_structure": "a calculated one from the Alexandria database"}, "ground_state": {"method": "r²SCAN+rVV10", "program": "dft", "energy_above_hull_meV_per_atom": 80, "magnetic_order": "none"}, "notes_on_the_results": {"notes": ["Without the coupling, the conduction edge at A has three levels within 79 meV. With it, the second pair of levels there lies 967 meV higher than the first, and the third 997 meV higher. That fits one threefold level which the crystal field has split, with a split-off energy of 980 meV, though the levels' orbitals weren't examined.", "Without the coupling, the valence edge isn't a threefold level that lies clear of the other bands, so it gets no split-off energy."]}, "run_times": {"this_property": ["r²SCAN single point, 2 runs (15 atoms): 6 s (18 k-points) and 21 s (100 k-points) on 4 vCPUs.", "r²SCAN single point with band energies (15 atoms, 18 k-points, bands at 44 k-points): 9 s on 16 vCPUs (Intel Xeon).", "r²SCAN single point with band energies (15 atoms, 18 k-points, bands at 11 k-points): 10 s on 4 vCPUs (AMD EPYC).", "r²SCAN+SOC single point with band energies (15 atoms, 18 k-points, with a search for the band edges over many further k-points): 8 s on 16 vCPUs (AMD EPYC).", "Together these used 7.0 vCPU-minutes."]}}